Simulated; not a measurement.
{"formula": "Ta3Te2Se4", "space_group": "P3m1", "property": "band gap", "method": {"name": "HSE06, without phonons or spin–orbit coupling", "program": "dft", "known_error": "In our tests HSE06 left no gap in two magnets that are measured to have one of about 1 eV or more."}, "notes": ["The calculation keeps the crystal's symmetry, so it could miss a gap that needs orbitals or charges to order, or atoms to pair.", "Spin–orbit coupling, which is left out, can open a gap in a partly filled 4d or 5d shell.", "An atomic sphere holds only a third to three quarters of a 4d or 5d ion's spin.", "The remaining notes are on the crystal's structure and ground state.", "The magnetic orders were compared without spin–orbit coupling, which is strong on Ta, and can change which is lowest.", "r²SCAN+rVV10 can give a metal moments that are too large, or that the real one lacks, and can choose the wrong order."], "caution": "The crystal's structure or ground state is in some doubt; see the notes after the results.", "values": {"band_gap_eV": 0.0, "sizes_of_the_largest_moments_within_atomic_spheres_μB": {"Ta": 0.44}}, "structure": {"cell": {"a": 3.521, "c": 20.744}, "sites": [["Ta", "1a", 0, 0, 0], ["Ta", "1a", 0, 0, 0.3592], ["Ta", "1b", "1/3", "2/3", 0.6705], ["Te", "1b", "1/3", "2/3", 0.0909], ["Te", "1b", "1/3", "2/3", 0.9093], ["Se", "1a", 0, 0, 0.5913], ["Se", "1a", 0, 0, 0.7499], ["Se", "1b", "1/3", "2/3", 0.2798], ["Se", "1b", "1/3", "2/3", 0.4384]], "relaxed_in": "r²SCAN+rVV10", "starting_structure": "a calculated one from the Alexandria database"}, "ground_state": {"method": "r²SCAN+rVV10", "program": "dft", "energy_above_hull_meV_per_atom": 46, "band_gap_eV": 0.0, "band_gap_with_spin_orbit_eV": 0.0, "magnetic_order": "antiferromagnetic", "kind_of_order_is_decided_in_this_method": false}, "notes_on_the_results": {"notes": ["The remaining notes are on the crystal's structure and ground state.", "The crystal lies 46 meV per atom above another structure of this formula, one from our own calculations in space group C2/m.", "The magnetic order is undecided, since the lowest states are too close to rank with confidence.", "Spin–orbit coupling takes the ground state's density of states at the Fermi level from 0.42 to 0.63 per eV per atom. So large a change may come from a sharp peak, and is then unreliable."]}, "run_times": {"this_property": ["HSE06 single point with band energies, 2 runs (18 atoms, 64 k-points, bands at 6 k-points, spin-polarised): 4.5 to 5.7 min each on 32 vCPUs (Intel Xeon).", "PBEsol+U single point, 4 runs (18 atoms, 16 k-points, spin-polarised): 74 s to 5.1 min each on 4 vCPUs (Intel Xeon), summing to 13 min.", "PBEsol+U single point, 2 runs (18 atoms, 16 k-points, spin-polarised): 2.4 to 2.7 min each on 16 vCPUs (AMD EPYC).", "PBEsol+U search for the lowest filling of the orbitals (18 atoms, 16 k-points, spin-polarised, light settings): 8.4 min on 4 vCPUs (Intel Xeon).", "PBEsol+U single point, 2 runs (18 atoms, 16 k-points, spin-polarised): 85 to 97 s each on 4 vCPUs (Intel Xeon).", "Together these used 8.4 vCPU-hours."]}}